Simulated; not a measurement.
{"formula": "Ti3Nb2", "space_group": "I4/mmm", "property": "altermagnetism and spin splitting", "method": {"name": "r²SCAN", "program": "dft", "known_error": "Its classing of a given order agreed with a second analysis for all 137 antiferromagnets in our tests, so it is as sure as the calculated order and structure."}, "notes": ["These values belong to the calculated collinear order, which may well not be the real one, and another order would have others."], "caution": "The crystal's structure or ground state is in some doubt; see the notes after the results.", "structure": {"cell": {"a": 3.334, "c": 15.979}, "sites": [["Ti", "2a", 0, 0, 0], ["Ti", "4e", 0, 0, 0.1964], ["Nb", "4e", 0, 0, 0.3998]], "relaxed_in": "r²SCAN", "starting_structure": "a calculated one from the Alexandria database"}, "values": {"is_altermagnet": false, "largest_spin_moment_within_a_sphere_μB": 0.96}, "ground_state": {"method": "r²SCAN", "program": "dft", "energy_above_hull_meV_per_atom": 78, "magnetic_order": "antiferromagnetic"}, "notes_on_the_results": {"notes": ["In the calculated order, spins are opposed in half of the Ti2–Ti2 pairs at 2.92 Å and in all of the Ti1–Ti2 pairs at 3.14 Å. An element's sites are numbered as they come in the structure. The real crystal's pattern can be another.", "It isn't an altermagnet, since a translation takes one spin's atoms to the other's, which makes the two spins' bands the same at every k-point. None of the orders that were searched is one.", "The remaining notes are on the crystal's structure and ground state.", "Only some starts reach its moments, and DFT often gives such a metal moments that the real one lacks, so this one's may not be real.", "In its magnetic order, a distortion strains the crystal by up to 0.3%, which is averaged out in the structure that is given."]}}